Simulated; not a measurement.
{"formula": "TiNbMn", "space_group": "I4mm", "property": "relaxed structure and formation energy", "method": {"name": "r²SCAN", "program": "dft", "known_error": "On alloys and other crystals with few anions or none in our tests, it missed measured formation enthalpies by 0.05 eV per atom and volumes by 1.5% on average. Its competing phases and elements may have used any of our builds. Put on one zero, their energies agreed within 0.13 meV per atom in nine of ten, but about one magnetic run in fifty ended in another state."}, "notes": ["A learned potential took the relaxation's first steps, and DFT finished it. No distortion of lower symmetry was looked for, except any that an order of spins or orbitals brings, so the crystal may be unstable against one.", "The hull is built from a list of measured and predicted phases of these elements, in the same method. Most of those were relaxed by a learned potential and then loosely by DFT, which in a few left the potential's cell as it was.", "In our tests the cohesive energies of 22 transition metals missed by 0.4 eV per atom on average, and a compound carries its elements' errors in proportion.", "The states at the Fermi level are averaged over about 0.1 eV.", "The formation energy is relative to ω-Ti (lower in r²SCAN than its usual form), bcc Nb and antiferromagnetic δ-Mn (lower in r²SCAN than its usual form).", "Our list of phases has no other structure of this formula, so none was compared."], "values": {"formation_energy_eV_per_atom": -0.014, "energy_above_hull_meV_per_atom": 68, "cohesive_energy_eV_per_atom": 4.8, "band_gap_eV": 0.0, "states_at_fermi_level_per_eV_per_atom": 0.94, "unenhanced_sommerfeld_coefficient_mJ_per_K2_per_mol_of_atoms": 2.22, "density_g_per_cm3": 7.28, "volume_Å3_per_atom": 14.88, "magnetic_order": "none", "dimensions_of_bonding": 3, "is_polar": true, "nearest_neighbours_Å": {"Nb–Mn": 2.6, "Ti–Mn": 2.6}, "neighbours": {"Ti": "4 Mn at 2.60 Å, 5 Nb (4 at 2.87 and 1 at 2.94 Å) and 4 Ti at 3.04 Å", "Nb": "4 Mn at 2.60 Å, 5 Ti (4 at 2.87 and 1 at 2.94 Å) and 4 Nb at 3.04 Å", "Mn": "4 Ti at 2.60 Å, 4 Nb at 2.60 Å and 4 Mn at 3.04 Å"}, "lowest_mixture_of_other_formulas": [{"formula": "TiMn", "space_group": "Pm-3m", "share_of_atoms": 0.667, "formation_energy_eV_per_atom": -0.124, "structure_is_by_analogy": true}, {"formula": "Nb", "share_of_atoms": 0.333}], "energy_above_that_mixture_meV_per_atom": 68}, "structure": {"cell": {"a": 3.04, "c": 9.662}, "sites": [["Ti", "2a", 0, 0, 0], ["Nb", "2a", 0, 0, 0.3039], ["Mn", "2a", 0, 0, 0.6517]], "relaxed_in": "r²SCAN", "before_relaxation": {"source": "a guess, made by putting other elements into a known structure and scaling its cell", "space_group": "I4mm", "cell": {"a": 3.07, "c": 9.678}, "sites": [["Ti", "2a", 0, 0, 0], ["Nb", "2a", 0, 0, 0.3112], ["Mn", "2a", 0, 0, 0.6684]]}}, "notes_on_the_results": {"notes": ["No lower state came from starting with parallel or opposed spins."]}, "run_times": {"relaxation_and_ground_state": ["The learned potential PET-OMat, first guess at the structure, which DFT may not use (3 atoms): 8 s on 4 vCPUs (AMD EPYC).", "r²SCAN single point, 13 runs: from 5 s (3 atoms, 784 k-points, light settings) to 35 s (6 atoms, 400 k-points, spin-polarised, light settings) on 4 vCPUs (AMD EPYC), summing to 3.4 min.", "r²SCAN single point, 2 runs (12 atoms, 256 k-points, spin-polarised, light settings): 19 to 20 s each on 16 vCPUs (AMD EPYC).", "r²SCAN relaxation, 3 runs (3 atoms, 800 k-points): from 12 s (5 steps) to 36 s (spin-polarised, 11 steps) on 4 vCPUs (AMD EPYC), summing to 73 s.", "r²SCAN relaxation, 3 runs: from 15 s (3 atoms, 6,561 k-points, 6 steps) to 25 s (6 atoms, 392 k-points, spin-polarised, 12 steps) on 16 vCPUs (AMD EPYC), summing to 60 s.", "r²SCAN single point, 2 runs (3 atoms, spin-polarised, light settings): 11 s (784 k-points) and 20 s (800 k-points) on 4 vCPUs (AMD EPYC).", "r²SCAN single point with band energies (3 atoms, 972 k-points, bands at 387 k-points): 10 s on 4 vCPUs (AMD EPYC).", "Together these used 48 vCPU-minutes."]}}